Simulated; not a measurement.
{"formula": "BaCuP2O7", "space_group": "P-1", "property": "dielectric response", "method": {"name": "r²SCAN finite displacements for the vibrations and the Born charges, by forces and Berry phases, and HSE06 perturbation theory for the electronic permittivity, at 0 K, in its magnetic order", "program": "dft", "known_error": "In our tests of this method on magnetic insulators in which HSE06 gave a value, most of them with a U, the electronic permittivity was typically 5% from the measured one (12 crystals, whose mean errors reached 10%), and the static one typically 7% (15, many measured at room temperature, whose mean errors reached 21%)."}, "notes": ["Perturbation theory here doesn't take r²SCAN with spin, so the electronic permittivity is HSE06's, on the same structure.", "The indices and the reflectance, at normal incidence, hold well below the gap and above the vibrations, and the polarisability is by Clausius and Mossotti's relation. A single permittivity is a mean over directions, and the single index and the reflectance follow from the mean electronic permittivity. The principal indices are listed lowest first, and the birefringence is their spread.", "Tensors have x along a and y in the plane of a and b, and a Born tensor is that of the atom at its site's listed position, with a row for each direction of the field. An element's sites are numbered in the structure's order.", "The listed frequencies are harmonic, at Γ and transverse, with each degenerate set given once. Stability away from Γ wasn't calculated.", "The remaining notes are on the crystal's structure and ground state.", "r²SCAN can choose the wrong magnetic order, or give one to a crystal that really has none."], "caution": "The crystal's structure or ground state is in some doubt; see the notes after the results.", "values": {"static_permittivity": 8.28, "electronic_permittivity": 2.87, "ionic_permittivity": 5.41, "refractive_index": 1.69, "principal_refractive_indices": [1.629, 1.706, 1.742], "birefringence": 0.112, "reflectance_below_the_gap": 0.066, "electronic_polarisability_Å3_per_formula_unit": 13.1, "static_permittivity_tensor": [[8.85, -0.9, 0.16], [-0.9, 8.68, -1.01], [0.16, -1.01, 7.3]], "electronic_permittivity_tensor": [[3.03, 0.01, 0.01], [0.01, 2.66, -0.02], [0.01, -0.02, 2.91]], "born_charges_e": [{"site": "Ba", "mean": 2.84, "tensor": [[2.57, -0.01, 0.01], [0.01, 2.65, 0.14], [0.01, 0.03, 3.29]]}, {"site": "Cu", "mean": 2.01, "tensor": [[2.67, 0.11, 0.03], [0.14, 1.52, -0.16], [0.02, -0.1, 1.83]]}, {"site": "P1", "mean": 3.5, "tensor": [[4.24, -0.27, -0.07], [-0.11, 3.0, 0.3], [0.13, 0.32, 3.27]]}, {"site": "P2", "mean": 3.51, "tensor": [[4.21, 0, -0.01], [-0.12, 2.98, -0.4], [-0.04, -0.39, 3.34]]}, {"site": "O1", "mean": -1.74, "tensor": [[-2.33, 0.55, -0.25], [0.44, -1.55, 0.02], [-0.2, 0.02, -1.35]]}, {"site": "O2", "mean": -1.75, "tensor": [[-2.22, 0.7, 0.33], [0.45, -1.69, -0.03], [0.15, -0.09, -1.33]]}, {"site": "O3", "mean": -1.65, "tensor": [[-1.36, -0.01, -0.12], [-0.02, -1.62, -0.62], [-0.19, -0.67, -1.97]]}, {"site": "O4", "mean": -1.65, "tensor": [[-1.13, 0.01, 0.01], [0.04, -1.21, 0.13], [-0.01, 0.03, -2.61]]}, {"site": "O5", "mean": -1.74, "tensor": [[-1.7, -0.04, -0.02], [-0.02, -1.78, 0.52], [0, 0.72, -1.75]]}, {"site": "O6", "mean": -1.66, "tensor": [[-2.41, -0.55, 0.28], [-0.38, -1.23, 0.15], [0.24, 0.18, -1.34]]}, {"site": "O7", "mean": -1.67, "tensor": [[-2.54, -0.49, -0.18], [-0.43, -1.08, -0.05], [-0.12, -0.06, -1.38]]}], "infrared_active_frequencies_cm-1": [71, 93, 119, 135, 146, 161, 166, 208, 232, 256, 290, 306, 344, 361, 369, 474, 490, 495, 521, 556, 572, 624, 762, 897, 965, 990, 1023, 1040, 1136, 1202], "permittivity_that_each_adds": [1.28, 0.79, 0.01, 0.26, 0.68, 0.18, 0.57, 0.02, 0.09, 0.08, 0.03, 0.45, 0.04, 0.0, 0.0, 0.02, 0.05, 0.01, 0.01, 0.08, 0.18, 0.0, 0.04, 0.08, 0.05, 0.1, 0.01, 0.16, 0.07, 0.06], "other_optical_frequencies_cm-1": [60, 71, 92, 104, 117, 119, 132, 141, 171, 182, 189, 232, 261, 276, 318, 344, 353, 375, 471, 492, 495, 514, 568, 579, 624, 779, 898, 968, 1012, 1027, 1047, 1131, 1214], "highest_polar_longitudinal_frequency_cm-1": 1251}, "structure": {"cell": {"a": 5.225, "b": 7.424, "c": 7.598, "alpha": 103.07, "beta": 91.39, "gamma": 95.76}, "sites": [["Ba", "2i", 0.1943, 0.2764, 0.4267], ["Cu", "2i", 0.18, 0.1441, 0.9017], ["P", "2i", 0.2886, 0.6885, 0.902], ["P", "2i", 0.3108, 0.7662, 0.283], ["O", "2i", 0.0874, 0.888, 0.295], ["O", "2i", 0.0911, 0.8326, 0.9163], ["O", "2i", 0.2183, 0.5234, 0.75], ["O", "2i", 0.274, 0.6205, 0.0898], ["O", "2i", 0.2986, 0.6563, 0.4275], ["O", "2i", 0.4279, 0.1189, 0.711], ["O", "2i", 0.4365, 0.2191, 0.1012]], "relaxed_in": "r²SCAN", "starting_structure": "a measured one from the Crystallography Open Database"}, "ground_state": {"method": "r²SCAN", "program": "dft", "energy_above_hull_meV_per_atom": 0, "magnetic_order": "antiferromagnetic"}, "notes_on_the_results": {"notes": ["Of the 5.41 that the ions add to the mean permittivity, 1.28 comes from the vibration at 71 cm⁻¹ (kinetic energy 44% Ba, 34% O, 11% P and 10% Cu), 0.79 from that at 93 cm⁻¹ (54% Ba, 26% O and 11% Cu) and 0.68 from that at 146 cm⁻¹ (47% Ba and 38% O). The polar vibrations' mean frequency, weighted by what each adds and taken over inverse squares, is 113 cm⁻¹.", "The lowest optical vibration's kinetic energy is 59% Ba, 21% O and 12% Cu, and the highest one's 57% O and 43% P.", "The structure's symmetry forbids piezoelectricity.", "For comparison, the crystal was relaxed again and calculated wholly in PBEsol, with a U of 7 eV on Cu. Its volume there is 0.6% smaller. That gives a mean electronic permittivity of 3.29 and a static one of 9.09, with the lowest vibration at 62 cm⁻¹. That relaxation, and any run in PBEsol with phonons or Berry phases, count in this record's times, but not in its values.", "The remaining notes are on the crystal's structure and ground state.", "Without a U, the gap in r²SCAN of a compound with moments on an open d shell can be several times too narrow."]}, "run_times": {"this_property": ["r²SCAN finite-difference Γ-point phonons with their ground state (44 atoms, 36 k-points, spin-polarised): 3.3 h on 16 vCPUs (AMD EPYC).", "r²SCAN single point with Berry-phase polarisation, 67 runs (44 atoms, 48 k-points, spin-polarised): 3.9 to 7.5 min each on 16 vCPUs, summing to 6.7 h.", "HSE06 single point (44 atoms, 8 k-points, spin-polarised): 63 s on 16 vCPUs (AMD EPYC).", "HSE06 DFPT permittivity and Born charges with their ground state (44 atoms, 8 k-points, spin-polarised): 32 min on 32 vCPUs (AMD EPYC).", "PBEsol+U single point, 3 runs (44 atoms, spin-polarised): from 12 s (18 k-points) to 58 s (80 k-points) on 16 vCPUs (AMD EPYC), summing to 85 s.", "PBEsol+U search for the lowest filling of the orbitals (44 atoms, 8 k-points, spin-polarised, light settings): 83 s on 4 vCPUs (Intel Xeon).", "PBEsol+U relaxation (44 atoms, 18 k-points, spin-polarised, 6 steps): 24 s on 16 vCPUs (AMD EPYC).", "PBEsol+U single point with band energies, 2 runs (44 atoms, 80 k-points, spin-polarised): 66 s (bands at 30 k-points) and 2.4 min (bands at 76 k-points) on 16 vCPUs (AMD EPYC).", "PBEsol+U DFPT Γ-point phonons, permittivity and Born charges with their ground state (44 atoms, 36 k-points, 4×4×4 k-mesh for the field's response in a reduced basis, spin-polarised): 2.3 h on 32 vCPUs (AMD EPYC).", "Together these used 254 vCPU-hours."]}}